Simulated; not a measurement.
{"formula": "Na2Ni5O10", "space_group": "P-1", "property": "orbital make-up of the electronic states", "method": {"name": "r²SCAN+U (U = 2.4 eV on Ni), with Löwdin's projections of the states", "program": "our DFT code", "known_error": "In our tests on eleven compounds of Cr to Ni, VASP's U, which acts on other orbitals than our DFT code's, gave the d states 1 to 9 points more of the valence edge, in one made the lowest empty state another band's, and moved the d states' centre up by up to 0.4 eV and the anion's p down by up to 0.6 in the five where those were compared, while another choice of orbitals often changes a share by 10 to 60% of itself."}, "notes": ["Our DFT code projects the states on free atoms' orbitals, made orthogonal by Löwdin's method, and our own script averages over energy, so counts and shares are approximate.", "A shell's centre is the mean energy of the middle 80% of its filled states, over all its element's atoms, and its marks are the means around their 10% and 90% points. Its count includes its share of the bonds, so a formally empty shell has one too.", "What a shell has below the lowest energy that is counted, as in the 2s bands of N, O and F, is left out, so its count can be short.", "Energies are from the valence-band top, and states are counted down to −12 eV. A shell may have gaps between its marks, so its centre is a mean and needn't be a level. Weight in a distant band can pull a mark far out, and the centre too.", "The U lowers the filled states of the shell that it acts on and raises the empty ones, so these figures depend on its size.", "The shares of the highest filled and the lowest empty state are means over any states that are degenerate with them. Those within 0.3 eV can differ, since a flatter band nearby can outweigh that state.", "The rest of the states lies in shells that aren't named, such as most elements' outer s, or in no orbital, as between the atoms. Most metals' empty p shells aren't projected on, so their neighbours' counts and shares take in part of that weight.", "The remaining notes are on the crystal's structure and ground state.", "In our tests on oxides of divalent Mn or Ni, the gap in r²SCAN with a U was mostly too narrow, by up to 1.8 eV.", "r²SCAN+U can choose the wrong magnetic order, or give one to a crystal that really has none."], "values": {"filled_shells": {"Ni 3d": {"electrons_per_atom": 8.0, "centre_eV": -4.11, "lower_mark_eV": -6.5, "upper_mark_eV": -1.6}, "O 2p": {"electrons_per_atom": 4.9, "centre_eV": -3.71, "lower_mark_eV": -6.5, "upper_mark_eV": -1.4}}, "shares_within_0.3_eV_of_the_valence_band_top_percent": {"O 2p": 65, "Ni 3d": 33, "the rest": 3}, "shares_within_0.3_eV_of_the_conduction_band_bottom_percent": {"Ni 3d": 49, "O 2p": 47, "the rest": 5}, "shares_of_the_highest_filled_state_percent": {"O 2p": 66, "Ni 3d": 32, "the rest": 2}, "shares_of_the_lowest_empty_state_percent": {"Ni 3d": 49, "O 2p": 45, "the rest": 6}}, "structure": {"cell": {"a": 4.857, "b": 6.48, "c": 7.018, "alpha": 113.21, "beta": 96.38, "gamma": 104.73}, "sites": [["Na", "2i", 0.3648, 0.2637, 0.7678], ["Ni", "1a", 0, 0, 0], ["Ni", "2i", 0.2007, 0.404, 0.3996], ["Ni", "2i", 0.3992, 0.7973, 0.7994], ["O", "2i", 0.0917, 0.8868, 0.7145], ["O", "2i", 0.1094, 0.4941, 0.6682], ["O", "2i", 0.312, 0.3255, 0.1409], ["O", "2i", 0.3376, 0.8947, 0.0727], ["O", "2i", 0.4957, 0.7022, 0.5312]], "relaxed_in": "r²SCAN+U (U = 2.4 eV on Ni)", "starting_structure": "a calculated one from the Materials Project"}, "ground_state": {"method": "r²SCAN+U", "program": "our DFT code", "energy_above_hull_meV_per_atom": 19, "magnetic_order": "antiferromagnetic"}, "run_times": {"this_property": ["Our DFT code, r²SCAN+U single point with density of states (34 atoms, 100 k-points, 630-point k-mesh for the density of states, spin-polarised): 13 min on 16 vCPUs (Intel Xeon)."]}}